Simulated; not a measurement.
{"formula": "Y3RuIn3Ge2", "space_group": "P-62m", "property": "Mössbauer parameters", "of": {"nucleus": "99Ru"}, "method": {"name": "r²SCAN", "program": "dft", "known_error": "In our tests its isomer shifts missed 11 measured ones by 0.06 mm/s on average, of a range of 1.9."}, "notes": ["The parameters are for atoms at rest. Velocities are for the γ ray of 89.4 keV. The coupling is eQVzz, for the excited level's tabulated quadrupole moment Q of +231 mb (Stone, IAEA, INDC(NDS)-0833, 2021).", "The isomer shift is against Ru metal, from the density at the nucleus by a straight line that is fitted to the measured shifts of 11 sites. Four of those are complex ions, which we calculated in salts of our own choice. We haven't compared this nucleus's calculated couplings with measured ones.", "Spin–orbit coupling is left out, which can move the gradients at and beside In. In our tests it moved some heavy elements' by next to nothing, and Bi's in Bi₂Se₃ by over half."], "structure": {"cell": {"a": 7.3, "c": 4.313}, "sites": [["Y", "3f", 0.4069, 0, 0], ["Ru", "1a", 0, 0, 0], ["In", "3g", 0.7593, 0, 0.5], ["Ge", "2d", "1/3", "2/3", 0.5]], "relaxed_in": "r²SCAN", "starting_structure": "a calculated one from the Alexandria database"}, "values": {"sites": {"Ru": {"isomer_shift_mm_per_s": -0.46, "quadrupole_coupling_mm_per_s": 0.38, "Vzz_1e21_V_per_m2": 4.95, "asymmetry": 0, "Vzz_axis": "along c"}}}, "ground_state": {"method": "r²SCAN", "program": "dft", "energy_above_hull_meV_per_atom": 0, "magnetic_order": "none"}, "notes_on_the_results": {"notes": ["By Löwdin's projections, Ru's d orbitals hold 7.58 electrons, and dxy + dx²−y² − (dxz + dyz)/2 − dz² is +0.14, with z along the axis of Vzz. These counts move charge from anions to cations, so they compare only between sites with like neighbours, and to about 0.03 electron. A positive imbalance makes Vzz more positive, but uneven p orbitals, which aren't counted, often outweigh it."]}, "run_times": {"this_property": ["r²SCAN single point with electric field gradients (9 atoms, 2,299 k-points): 20 s on 16 vCPUs (AMD EPYC).", "r²SCAN single point with electric field gradients (9 atoms, 1,215 k-points): 36 s on 4 vCPUs (AMD EPYC).", "r²SCAN single point (9 atoms, 588 k-points): 33 s on 4 vCPUs (AMD EPYC).", "Together these used 9.9 vCPU-minutes."]}}